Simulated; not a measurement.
{"subject": "Diffusion of one Os adatom on Au(100)", "series": ["Adatoms on Au(100), in which the adatom changes", "Os adatoms on metals' fcc (100) faces, in which the substrate's metal changes"], "substrate": "The cell has Au₈₀ and one adatom, in 11.60 × 11.60 Å at 90°, and is 23.7 Å high. It was cut from the fcc crystal (a = 4.101 Å in r²SCAN+rVV10), with close-packed rows along x, and its lowest 32 atoms are held. The clean slab was relaxed in each semilocal method, also from one random shake, which found nothing lower by over 0.02 eV. No other reconstruction was tried, whatever the real face does.", "method": {"r²SCAN+rVV10": "Plane-wave PAW in the DFT code, with a cutoff of 570 eV (the middle of a smooth one), 3 × 3 k-points centred on Γ, Gaussian smearing of 0.15 eV extrapolated to zero, and a dipole correction. Spin is collinear, with a free moment. Each site and saddle is converged to 0.03 eV/Å on DFT's own forces, and each saddle's DFT curvature along its path is negative or nearly zero, unless a doubt says otherwise. Forces had an SCF tolerance of 1e-6 eV an atom, which is looser than the default. Each energy had the default, and the program's search for lower electronic states.", "PBEsol": "Converged in the same way at its own lattice constant (-0.4%), with a cutoff of 420 eV. Its points began at r²SCAN+rVV10's, and it had no search of its own for other sites or paths.", "RPBE": "Converged in the same way at its own lattice constant (+2.4%), with a cutoff of 420 eV. Its points began at r²SCAN+rVV10's, and it had no search of its own for other sites or paths.", "search": "The learned potential PET-MAD-S v1.6.0 and then PET-OMat-S v1.0.0, corrected to this case's 20 r²SCAN+rVV10 points, proposed the structures. From 5 unlike places it found 1 site and traced 1 path between sites, and 1 exchange with one surface atom, of which DFT followed the lowest if it came within about 0.6 eV of the hops. Every energy here is DFT's, but which sites a saddle joins, and the stability of each point in other directions, rest on that corrected potential.", "left_out": "The energies have no zero-point or thermal part, and no spin–orbit coupling. The cell is neutral, and the surface has no defects but those named."}, "known_errors": ["Against 87 measured barriers on flat faces, mostly of metals, r²SCAN+rVV10's median error is 26% (0.08 eV), more often too high than too low, which misses our mark of 20%. Between cases that share an adatom or a substrate and differ by over 0.1 eV, it has the right order in 169 of 186 pairs, with a mean error of 47% of the mean difference. The measurements have errors too, and those of different laboratories sometimes differ severalfold. On the 67 that all three have, the median errors are 25% in r²SCAN+rVV10, 26% in PBEsol and 19% in RPBE.", "Against 26 measured adsorption energies of metal atoms, nearly all on metals, r²SCAN+rVV10's median error is 26% (0.53 eV; always guessing the measured median gives 15%), and it binds too strongly in 21. That misses our mark of 10%.", "A harder search from other starts, begun on another potential, was made for 24 random cases of this sort. It changed none of 31 barriers by over 0.03 eV, and 2 more had a value in only one of the searches. Rearranged structures are only met by chance, and it met one over 0.1 eV below the usual search's lowest in 1 of those cases. In one its lowest site was 1.6 eV (20%) higher.", "In 15 random cases on flat metals, two more layers with a finer k-mesh and more vacuum changed barriers by a mean of 0.01 eV (2% of their mean size) and at most 0.03 eV, and adsorption energies by a mean of 0.04 eV (1% or less of their mean size) and at most 0.14 eV. In 1 case the larger cell gave no barrier. In one more the two cells' lowest sites were unlike structures, 2.8 eV apart.", "In 11 random cases on flat metals, a wider cell changed barriers by a mean of 0.01 eV (3% of their mean size) and at most 0.07 eV, and adsorption energies by a mean of 0.04 eV (1% of their mean size) and at most 0.11 eV. In one more the two cells' lowest sites were unlike structures, 1.1 eV apart."], "meanings": "An adsorption energy is from the clean slab and the free atom, and is negative where the atom binds. A barrier for hopping is the highest saddle on the lowest route that was found from the adatom's lowest site to a copy of it, less that site's energy. A structure counts as rearranged, and not as a site, if an atom of the slab has left its place, or if the adatom lies over 2 Å below where it would touch the slab from above (by covalent radii). In an exchange the adatom takes a surface atom's place, and that atom becomes the adatom. Its barrier also counts from the lowest site.", "doubts": ["Some of these results are doubtful; see the notes after them."], "energies_eV": {"barrier for hopping, in the easiest direction": {"r²SCAN+rVV10": 1.438, "PBEsol": 1.69, "RPBE": 1.447}, "barrier for exchange with a surface atom": {"r²SCAN+rVV10": 0.135, "PBEsol": 0.124, "RPBE": 0.035}, "adsorption energy": {"r²SCAN+rVV10": -4.552, "PBEsol": -5.111, "RPBE": -3.71}, "adsorption energy in the rearranged structure": {"r²SCAN+rVV10": -5.09}}, "agreement_between_methods": ["The barrier for hopping spans 0.252 eV among these 3 methods, or 17% of their mean size.", "The adsorption energy spans 1.401 eV among these 3 methods, or 31% of their mean size.", "Of the easiest hop and exchange, exchange is lower in r²SCAN+rVV10, PBEsol and RPBE.", "They agree on the sign of each energy that more than one of them gives."], "rates_per_second": {"about": "At 25, 100, 250 and 400 °C, for crossing one copy of that saddle from the site that its barrier counts from, by transition-state theory with no tunnelling or recrossing. Every method takes r²SCAN+rVV10's prefactors, which treat the adatom alone, on a held slab, as a quantum harmonic oscillator. The prefactors haven't been checked against measurements, and an error of 0.1 eV in a barrier changes a rate 49-fold at 25 °C and 5.6-fold at 400 °C.", "hopping, in the easiest direction": {"prefactor": "3.9e12, 3.9e12, 3.8e12, 3.8e12 (from vibrations of 2.9, 3.8 and 3.8 THz at the site, and 3.2 and 3.5 THz across the saddle)", "r²SCAN+rVV10": "1.9e-12, 1.5e-7, 5.4e-2, 6.6e1", "PBEsol": "1.1e-16, 5.8e-11, 2.0e-4, 8.5e-1", "RPBE": "1.3e-12, 1.1e-7, 4.4e-2, 5.6e1", "fastest_over_slowest": "1.8e4, 2.5e3, 2.7e2, 77"}, "exchange with a surface atom": {"prefactor": "3.9e12, 3.9e12, 3.8e12, 3.8e12 (assumed to be that for hopping in the easiest direction, so these rates may be tenfold off or more)", "note": "The barrier is under 3 kT from 25 °C in RPBE, and from 250 °C in r²SCAN+rVV10 and PBEsol. The motion is then no longer by separate hops, and the rate is only a scale.", "r²SCAN+rVV10": "2.0e10, 5.8e10, 1.9e11, 3.7e11", "PBEsol": "3.1e10, 8.2e10, 2.5e11, 4.5e11", "RPBE": "9.9e11, 1.3e12, 1.8e12, 2.1e12", "fastest_over_slowest": "49, 22, 9.2, 5.6"}}, "routes_in_r²SCAN+rVV10": {"barrier for hopping, in the easiest direction": "Routes of this height span the whole plane. On the corrected potential one of them has 1 move, of 2.9 Å, and advances by (0.0, -2.9) Å.", "barrier for exchange with a surface atom": "On the corrected potential the Au atom that is pushed out ends 4.0 Å from where the adatom was."}, "sites_and_saddles_in_r²SCAN+rVV10": {"lowest site": {"place": "a fourfold hollow", "nearest_neighbours_A": "4 Au at 2.59, 1 Au at 2.84", "height_over_the_clean_slab's_outermost_atom_A": 1.1, "most_displaced_atom_of_the_slab": "Au, by 0.36 Å", "adatom's_Bader_charge_e": 0.34, "adatom's_Hirshfeld_moment_muB": 2.64, "cell's_moment_muB": 2.7, "change_in_the_work_function_eV": -0.06, "atoms_around_the_adatom_A": "Os 0.00 0.00 0.00; Au 1.69 1.69 -0.98; Au 1.69 -1.69 -0.98; Au -1.69 1.69 -0.98; Au -1.69 -1.69 -0.98; Au 0.00 0.00 -2.84"}, "saddle of the hop": {"energy_over_the_lowest_site_eV": 1.438, "place": "a bridge", "nearest_neighbours_A": "2 Au at 2.53", "height_over_the_clean_slab's_outermost_atom_A": 1.88, "most_displaced_atom_of_the_slab": "Au, by 0.25 Å", "adatom's_Bader_charge_e": 0.26, "adatom's_Hirshfeld_moment_muB": 3.22, "cell's_moment_muB": 3.48, "change_in_the_work_function_eV": -0.25, "adatom's_rough_share_of_the_motion_along_the_path": 0.89, "atoms_around_the_adatom_A": "Os 0.00 0.00 0.00; Au -1.70 0.00 -1.88; Au 1.70 0.00 -1.87; Au -1.44 -2.89 -1.84; Au 1.44 -2.89 -1.84; Au -1.44 2.89 -1.84; Au 1.44 2.89 -1.84; Au 0.00 -1.42 -3.88; Au 0.00 1.43 -3.88"}, "saddle of the exchange": {"energy_over_the_lowest_site_eV": 0.135, "nearest_neighbours_A": "1 Au at 2.54, 2 Au at 2.57, 1 Au at 2.65, 1 Au at 2.73", "height_over_the_clean_slab's_outermost_atom_A": 0.54, "most_displaced_atom_of_the_slab": "Au, by 1.45 Å, with its neighbours 1 Os at 2.54, 2 Au at 2.63, 1 Au at 2.91, 1 Au at 2.92 Å", "adatom's_Bader_charge_e": 0.42, "adatom's_Hirshfeld_moment_muB": 2.42, "cell's_moment_muB": 2.68, "change_in_the_work_function_eV": 0.03, "adatom's_rough_share_of_the_motion_along_the_path": 0.5, "atoms_around_the_adatom_A": "Os 0.00 0.00 0.00; Au -1.78 -1.78 0.31; Au 2.21 -1.26 -0.38; Au -1.26 2.21 -0.38; Au 0.45 0.45 -2.57; Au 1.90 1.90 -0.48; Au 0.52 -2.38 -2.46; Au -2.38 0.52 -2.46; Au -0.71 -4.05 -0.52; Au -4.05 -0.71 -0.52; Au -2.33 -2.33 -2.51"}, "end of the exchange": {"nearest_neighbours_A": "1 Au at 2.61, 3 Au at 2.75, 3 Au at 2.77, 2 Au at 3.07", "height_over_the_clean_slab's_outermost_atom_A": -0.19, "most_displaced_atom_of_the_slab": "Au, by 2.44 Å, with its neighbours 1 Os at 2.61, 2 Au at 2.70, 1 Au at 2.75 Å", "place": "in the place of the atom that it pushed out", "adatom's_Bader_charge_e": 0.38, "adatom's_Hirshfeld_moment_muB": 1.76, "cell's_moment_muB": 1.97, "change_in_the_work_function_eV": -0.05, "atoms_around_the_adatom_A": "Os 0.00 0.00 0.00; Au -1.39 -1.39 1.72; Au 1.40 1.40 -1.91; Au -0.05 2.74 0.21; Au 2.74 -0.05 0.21; Au -1.51 -1.50 -1.77; Au 1.38 -1.51 -1.87; Au -1.51 1.39 -1.87; Au 0.13 -3.06 0.23; Au -3.06 0.13 0.23; Au -0.06 -0.06 -3.92; Au 2.85 2.85 0.19; Au 2.93 -2.96 0.20; Au -2.96 2.93 0.20"}}, "clean_surface": {"work_function_eV": {"r²SCAN+rVV10": 5.12, "PBEsol": 5.16, "RPBE": 4.89}, "top_layer's_d_band_centre_from_the_Fermi_level_eV": {"r²SCAN+rVV10": {"Au": -3.55}}}, "free_atom": {"moment_muB": {"r²SCAN+rVV10": 4.0, "PBEsol": 4.0, "RPBE": 4.0}}, "notes_on_the_results": {"doubts": ["The search met a structure in which the atom has gone beneath the surface, or displaced or reacted with its atoms, and which is 0.54 eV lower in r²SCAN+rVV10. So any barriers are those of a metastable adatom. In r²SCAN+rVV10 that structure is the exchange's end."]}, "run_times": ["r²SCAN+rVV10 relaxation of a bulk metal in the DFT code (1 atoms): 8 s on 8 vCPUs (AMD EPYC).", "r²SCAN+rVV10 relaxation of a clean slab (80 atoms): 464 s on 16 vCPUs (AMD EPYC).", "search for sites and paths on the learned potential PET-MAD-S v1.6.0 (81 atoms): 301 s on 8 vCPUs (AMD EPYC).", "r²SCAN+rVV10 single points that steer the search in the DFT code, 6 runs (81 atoms): 14 to 23 s each on one H100.", "search for sites and paths on the learned potential PET-OMat-S v1.0.0, corrected to the DFT points so far, 3 runs (81 atoms): 148 to 218 s each on 8 vCPUs (AMD EPYC, Intel Xeon).", "r²SCAN+rVV10 points that settle a minimum, and its search for lower states, in the DFT code, 2 runs (81 atoms): 54 to 56 s each on one H100.", "r²SCAN+rVV10 points that settle a saddle, and its search for lower states, in the DFT code, 2 runs (81 atoms): 66 to 88 s each on one H100.", "r²SCAN+rVV10 single point of a clean slab, with the search for lower states, in the DFT code (80 atoms): 36 s on one H100.", "r²SCAN+rVV10 states of a free atom in the DFT code (1 atoms): 363 s on 8 vCPUs (AMD EPYC).", "r²SCAN+rVV10 single points for the adatom's vibrations in the DFT code, 2 runs (81 atoms): 54 to 69 s each on one H100.", "PBEsol relaxation of a bulk metal in the DFT code (1 atoms): 7 s on 8 vCPUs (AMD EPYC).", "PBEsol relaxation of a clean slab, 2 runs (80 atoms): 29 to 380 s each on 16 vCPUs (AMD EPYC, Intel Xeon).", "PBEsol single point of a clean slab, with the search for lower states, in the DFT code (80 atoms): 315 s on 16 vCPUs (Intel Xeon).", "PBEsol states of a free atom in the DFT code (1 atoms): 23 s on 8 vCPUs (AMD EPYC).", "PBEsol points that settle a minimum, and its search for lower states, in the DFT code (81 atoms): 37 s on one H100.", "PBEsol points that settle a saddle, and its search for lower states, in the DFT code, 2 runs (81 atoms): 41 to 75 s each on one H100.", "RPBE relaxation of a bulk metal in the DFT code (1 atoms): 7 s on 8 vCPUs (AMD EPYC).", "RPBE relaxation of a clean slab, 2 runs (80 atoms): 28 to 1,158 s each on 16 vCPUs (AMD EPYC, Intel Xeon).", "RPBE single point of a clean slab, with the search for lower states, in the DFT code (80 atoms): 595 s on 16 vCPUs (Intel Xeon).", "RPBE states of a free atom in the DFT code (1 atoms): 55 s on 8 vCPUs (AMD EPYC).", "RPBE points that settle a minimum, and its search for lower states, in the DFT code (81 atoms): 42 s on one H100.", "RPBE points that settle a saddle, and its search for lower states, in the DFT code, 2 runs (81 atoms): 39 to 64 s each on one H100."]}